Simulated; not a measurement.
{"formula": "Ba2Au3Zn2", "space_group": "Cmcm", "property": "plasma frequency and Fermi velocity", "method": {"name": "r²SCAN", "program": "The DFT code and BoltzTraP2 26.3.1", "known_error": "In our tests on 28 metals, its plasma frequencies missed the measured ones by 13% in the median and were mostly too high, most of all in the magnets Fe and FeSn, at 1.7 and 2.6 times the measured."}, "notes": ["BoltzTraP2 interpolated the bands from 763 irreducible k-points. The sums over the Fermi surface are at 300 K, without spin–orbit coupling. The plasma frequency is Drude's, unscreened. All electrons are taken to have one mean free path λ, which isn't calculated. Correlations that make electrons heavier are left out."], "values": {"plasma_frequency_eV": 3.1, "rms_fermi_velocity_1e5_m_per_s": 4.21, "resistivity_times_mean_free_path_1e-16_ohm_m2": 24.1, "lowest_plasma_frequency_eV": 2.95, "highest_plasma_frequency_eV": 3.34, "resistivity_times_mean_free_path_along_best_axis_1e-16_ohm_m2": 22.1, "resistivity_times_mean_free_path_along_worst_axis_1e-16_ohm_m2": 25.7}, "structure": {"cell": {"a": 4.484, "b": 20.432, "c": 7.831}, "sites": [["Ba", "4c", 0, 0.054, 0.25], ["Ba", "4c", 0, 0.836, 0.25], ["Au", "4c", 0, 0.2164, 0.25], ["Au", "8f", 0, 0.4345, 0.0618], ["Zn", "8f", 0, 0.3149, 0.5761]], "relaxed_in": "r²SCAN", "starting_structure": "a calculated one from the Alexandria database"}, "ground_state": {"method": "r²SCAN", "program": "dft", "energy_above_hull_meV_per_atom": 25, "magnetic_order": "none"}, "notes_on_the_results": {"notes": ["The plasma frequency is 3.34 eV along a, 3.00 along c and 2.95 along b, with a root mean square of 3.10. On their own k-mesh, these sums have 0.53 states per eV and atom at the Fermi level.", "The resistivity times λ is 22.1 × 10⁻¹⁶ Ω m² along a, 24.8 along c and 25.7 along b, with a harmonic mean of 24.1."]}, "run_times": {"this_property": ["r²SCAN single point with band energies, 7 runs (14 atoms, 120 k-points): from 12 s (bands at 51 k-points) to 66 s (bands at 763 k-points) on 16 vCPUs (Intel Xeon), summing to 4.5 min.", "BoltzTraP2, band interpolation and Boltzmann transport, 4 runs (14 atoms, 8 bands): from 2 s (51 irreducible k-points) to 5 s (763 irreducible k-points) on 4 vCPUs (AMD EPYC), summing to 13 s.", "Together these used 73 vCPU-minutes."]}}